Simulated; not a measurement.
{"formula": "CaYAuTe3", "space_group": "Pnma", "property": "Bader charges", "method": {"name": "r²SCAN+rVV10, with Bader's analysis of the density", "program": "our DFT code", "known_error": "In our tests on over 100 crystals, our DFT code's and VASP's mean charges of an element differed by 0.01 e in the median, and by about 0.3 e at most, in perchlorates, where our DFT code's match a calculation with all the electrons."}, "notes": ["Sites are numbered by element in the order of the structure's list, and are given only where an element's atoms differ by 0.05 e or more.", "A Bader charge is not an oxidation state: in a salt it's usually smaller, and in an alloy it also counts how the atoms share the space.", "Our own script averages the atoms' charges, and gives any maximum of the density on a bond between two like atoms of a non-metal or metalloid to those atoms.", "The values leave out spin–orbit coupling.", "The remaining notes are on the crystal's structure and ground state.", "Without spin–orbit coupling, a narrow gap in r²SCAN+rVV10 of a compound of Sb, Te, Hg or Tl can be too wide as well as too narrow.", "With spin–orbit coupling a gap in r²SCAN+rVV10 is usually too narrow, so it needn't be nearer the real one than the gap without."], "caution": "The crystal's structure or ground state is in some doubt; see the notes after the results.", "values": {"mean_charges_e": {"Ca": 1.48, "Y": 1.85, "Au": -0.4, "Te": -0.98}, "charges_of_unlike_sites_e": {"Te1": -1.32, "Te2": -0.98, "Te3": -0.63}, "mean_basin_volumes_Å3": {"Ca": 14.9, "Y": 15.9, "Au": 24.1, "Te": 39.9}}, "structure": {"cell": {"a": 14.134, "b": 4.25, "c": 11.637}, "sites": [["Ca", "4c", 0.2117, 0.25, 0.0571], ["Y", "4c", 0.0056, 0.25, 0.3249], ["Au", "4c", 0.496, 0.25, 0.5882], ["Te", "4c", 0.1169, 0.25, 0.5566], ["Te", "4c", 0.3514, 0.25, 0.7491], ["Te", "4c", 0.3719, 0.25, 0.3781]], "relaxed_in": "r²SCAN+rVV10", "starting_structure": "a calculated one from the Open Quantum Materials Database"}, "ground_state": {"method": "r²SCAN+rVV10", "program": "our DFT code", "energy_above_hull_meV_per_atom": 28, "magnetic_order": "none"}, "notes_on_the_results": {"notes": ["The remaining notes are on the crystal's structure and ground state.", "The ground state's band edges weren't searched for again with spin–orbit coupling, so its gap with that may be too wide."]}, "run_times": {"this_property": ["Our DFT code, r²SCAN+rVV10 single point with Bader charges (24 atoms, 56 k-points): 19 s on 16 vCPUs (AMD EPYC)."]}}